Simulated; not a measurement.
{"subject": "A step of wet etching: the Si–Si bond of Si(OH)F–Si on an edge of a ten-atom cage cut from silicon and capped with H, as on a (100) face, attacked in water by NH₂O⁻, with 3 further water molecules", "context": "The cluster is a free molecule that stands for one site of silicon, with no lattice to hold it. The etchant is met in alkalis with hydroxylamine. Clusters and etchants are crossed systematically, so this needn't be a workable etch, and one step's rate isn't a film's etch rate.", "cluster_smiles": "O[Si:1]1(F)[SiH]2[SiH2][SiH]3[SiH2][SiH]([SiH2]2)[SiH2][SiH:2]1[SiH2]3", "etchant_smiles": "[O-:3]N", "numbered_atoms": "1 is the centre, 2 leaves it, and 3 or an atom like it attacks. Protons on N, O, S and halogens are free to move, so the names are of the starting forms.", "total_charge": -1, "method": {"search": "A learned potential (OrbMol-v2), with a correction for the solvent that we fitted to DFT, searched at random for the complexes, intermediates and saddles, with protons passing directly or by way of the other molecules. It kept only paths on which the named etchant breaks the named bond, though a water may bind the centre too, and which leave the cluster's other bonds whole. So an attack by another of the molecules, on another bond or on a capping group may be faster. Most of that search ran on a quicker network that we taught to copy the potential, which then refined the lowest. All structures are closed shells, so no path by way of radicals, or of the solid's own electrons and holes, was searched.", "structures_and_vibrations": "B3LYP-D4 in PySCF, in a C-PCM continuum of water with SMD's radii (but at least 2 Å for metals), then converged the lowest candidates, followed each saddle downhill to both its ends by relaxations in short steps, and gave the vibrations, by differences of its forces. Its basis is def2-SVP on H to F, and def2-TZVP on heavier atoms without the main groups' f functions, with diffuse functions on N, chalcogens and halogens. Every structure, vibration and energy here is from DFT or beyond. ", "energies": "Final energies are single points by PySCF, in the def2-TZVPD basis with density fitting, in SMD's continuum of water at 25 °C, with SMD18's radii for Br and I and at least 2 Å for each metal. Elements past Kr have def2's scalar-relativistic core potentials, and there is no other relativity, no spin–orbit coupling and no counterpoise correction. The second continuum is C-PCM, with 1.2 times the van der Waals radii (1.32 Å for H, and at least 2.4 Å for metals) and no surface tensions. The values in a vacuum are on the same structures. There most ions with two or more negative charges don't bind their last electrons, which only the basis holds in.", "charges_and_bond_orders": "Charges, Wiberg's bond orders (both in intrinsic atomic orbitals) and frontier levels are ωB97M-V's in SMD. Atoms are numbered by their lines in that point's own structure, and angles are in degrees.", "free_energies": "A free energy adds to each method's energy the zero-point and thermal terms of a rigid rotor and harmonic oscillator, with Grimme's free-rotor entropy for soft modes, at 1 mol/L. Each state is the lowest arrangement that was found for it, with no symmetry number or entropy of conformers, so values are for one bond. Changes of conformer and of hydrogen bonds, the moves of protons away from an intermediate's centre or within the reactants' and products' complexes, and a metal's uptake of water are all taken to be fast.", "barriers_and_rates": "The barrier is the largest rise in free energy along the path, from the separate reactants, their complex, or any intermediate that is reached before that rise's top. B3LYP-D4, with estimated thermal terms, judges which minima off the path are so reached. But where such a minimum seemed deep enough to raise the barrier, and its way in lay within about 30 kJ/mol of that top, ωB97M-V at 25 °C settles it for all methods. Every method's barrier is along the path that is lowest by ωB97M-V, which needn't be its own lowest. Rates are Eyring's, with no tunnelling or recrossing. The continuum is that of pure water at 25 °C at every temperature, which is a rough stand-in for a hot or concentrated bath, and its own entropy is counted in the energy. Bringing molecules together costs a gas's entropy here, so a barrier from the separate reactants probably grows too fast with temperature, by roughly 15 kJ/mol in 100 K, and these rates give no reliable activation energy."}, "known_errors": "These calculations missed their check against measurements, in every method. On 31 measured rates of molecules in water, ωB97M-V's barriers are 13 kJ/mol (17%) off on average, which is over a hundredfold in rate. It orders 49 of 53 clearly different pairs of molecules' rates rightly, but its differences are about as far off as the measured ones are large. Against 19 etch rates of Si, Ge and their compounds, each taken as one site's barrier, it's 27 kJ/mol (30%) off, and orders only 16 of 21 clear pairs rightly, so it doesn't predict selectivities. Its 22 activation energies are 30 kJ/mol (51%) too low on average. No molecule tested an oxidation, fluoride's attack on Si, or any bond of Si or Ge but Si–O, and nothing tested HfO₂, ZrO₂, a low-k film or any III–V compound but AlN. For Si–Si and Si–H bonds, ωB97M-V's barriers are 4 kJ/mol (5%) off on average against five etch rates of silicon, in baths with no oxidant. In our own tests, three new searches in place of the one, with an earlier and less thorough way of following them up, moved 102 barriers by 4 kJ/mol (6%) on average, 13 of them by over 10, and by at most 26. Converging and vibrating the structures again in a triple-zeta basis on every atom moved 21 smaller cases' barriers by 1.2 kJ/mol (1.4%) on average, and by at most 4. The forces leave out the grid's response. Adding it, on a finer grid, moved 34 structures' free energies by 0.3 kJ/mol on average (0.4% of a typical barrier), and by at most 3.", "separate_reactants": {"about": "The zero of every level is the cluster alone at 1 mol/L, and the etchant together with its waters at 1 mol/L, each in the continuum. The etchant's waters are arranged as in a further search, for forms with fewer hydrogen bonds, whose softer vibrations lower the free energy. ", "cluster": {"centre": "Si2", "centre's_charge": 1.17, "centre's_neighbours": [{"atoms": "Si2–Si11", "group": "SiH(Si)(Si), which leaves", "length_ang": 2.345, "bond_order": 0.93, "charge": -0.03}, {"atoms": "Si2–O1", "group": "OH", "length_ang": 1.651, "bond_order": 0.8, "charge": -0.89, "hydrogen_bonds_accepted": 0, "angle_from_the_leaving_atom": 107}, {"atoms": "Si2–F3", "group": "F", "length_ang": 1.641, "bond_order": 0.6, "charge": -0.59, "hydrogen_bonds_accepted": 0, "angle_from_the_leaving_atom": 108}, {"atoms": "Si2–Si4", "group": "SiH(Si)(Si)", "length_ang": 2.351, "bond_order": 0.92, "charge": -0.05, "angle_from_the_leaving_atom": 113}], "highest_filled_eV": -9.118, "lowest_empty_eV": 0.292}, "etchant_with_its_waters": {"molecules": "H₂NO⁻ + 3 H₂O", "highest_filled_eV": -8.154, "imaginary_modes_counted_as_real_per_cm": ["20i"]}}, "mechanism": "associative: the centre takes a new group, and the bond breaks afterwards", "lowest_path_found": [{"point": "the reactants' complex", "molecules": "Si₁₀H₁₄OF⁻ + H₃NO + 3 H₂O", "free_energy_at_25_C_kJ_per_mol": {"ωB97M-V": -25.3, "PBE0-D3(BJ)": -26.8, "r²SCAN-D4": -29.5, "LC-ωPBE-D3(BJ)": -19.9, "ωB97M-V in C-PCM": -30.8}, "energy_without_thermal_terms_by_ωB97M-V_kJ_per_mol": -103.5, "centre": "Si2", "centre's_charge": 1.18, "centre's_neighbours": [{"atoms": "Si2–Si11", "group": "SiH(Si)(Si), which leaves", "length_ang": 2.366, "bond_order": 0.88, "charge": -0.07}, {"atoms": "Si2–O1", "group": "O", "length_ang": 1.594, "bond_order": 0.98, "charge": -1.02, "hydrogen_bonds_accepted": 3, "angle_from_the_leaving_atom": 113}, {"atoms": "Si2–F3", "group": "F", "length_ang": 1.657, "bond_order": 0.57, "charge": -0.6, "hydrogen_bonds_accepted": 0, "angle_from_the_leaving_atom": 105}, {"atoms": "Si2–Si4", "group": "SiH(Si)(Si)", "length_ang": 2.365, "bond_order": 0.88, "charge": -0.07, "angle_from_the_leaving_atom": 110}]}, {"point": "saddle 1", "what": "Between the two ends of its descents, Si2–O13 forms and H18 moves from N14 to O1.", "unstable_mode_per_cm": "990i", "that_mode_mostly_changes": ["O1–H18", "N14–H18"], "free_energy_at_25_C_kJ_per_mol": {"ωB97M-V": -2.2, "PBE0-D3(BJ)": 1.1, "r²SCAN-D4": -7.5, "LC-ωPBE-D3(BJ)": -0.6, "ωB97M-V in C-PCM": -2.9}, "energy_without_thermal_terms_by_ωB97M-V_kJ_per_mol": -74.7, "centre": "Si2", "centre's_charge": 1.16, "centre's_neighbours": [{"atoms": "Si2–Si11", "group": "SiH(Si)(Si), which leaves", "length_ang": 2.367, "bond_order": 0.87, "charge": -0.03}, {"atoms": "Si2–O1", "group": "O", "length_ang": 1.659, "bond_order": 0.8, "charge": -0.95, "hydrogen_bonds_accepted": 3, "angle_from_the_leaving_atom": 130}, {"atoms": "Si2–F3", "group": "F", "length_ang": 1.742, "bond_order": 0.46, "charge": -0.65, "hydrogen_bonds_accepted": 0, "angle_from_the_leaving_atom": 91}, {"atoms": "Si2–Si4", "group": "SiH(Si)(Si)", "length_ang": 2.363, "bond_order": 0.87, "charge": -0.04, "angle_from_the_leaving_atom": 111}, {"atoms": "Si2–O13", "group": "O(N)", "length_ang": 2.014, "bond_order": 0.38, "charge": -0.65, "hydrogen_bonds_accepted": 1, "angle_from_the_leaving_atom": 85}], "other_changing_bonds": [{"atoms": "O1–H18", "length_ang": 1.278, "bond_order": 0.36}, {"atoms": "N14–H18", "length_ang": 1.23, "bond_order": 0.49}]}, {"point": "intermediate 1", "what": "an adduct", "molecules": "Si₁₀H₁₇NO₂F⁻ + 3 H₂O", "free_energy_at_25_C_kJ_per_mol": {"ωB97M-V": -38.1, "PBE0-D3(BJ)": -25.4, "r²SCAN-D4": -30.0, "LC-ωPBE-D3(BJ)": -29.1, "ωB97M-V in C-PCM": -39.4}, "energy_without_thermal_terms_by_ωB97M-V_kJ_per_mol": -120.3, "centre": "Si2", "centre's_charge": 1.18, "centre's_neighbours": [{"atoms": "Si2–Si11", "group": "SiH(Si)(Si), which leaves", "length_ang": 2.37, "bond_order": 0.87, "charge": -0.04}, {"atoms": "Si2–O1", "group": "OH", "length_ang": 1.705, "bond_order": 0.69, "charge": -0.86, "hydrogen_bonds_accepted": 1, "angle_from_the_leaving_atom": 127}, {"atoms": "Si2–F3", "group": "F", "length_ang": 1.776, "bond_order": 0.43, "charge": -0.66, "hydrogen_bonds_accepted": 0, "angle_from_the_leaving_atom": 90}, {"atoms": "Si2–Si4", "group": "SiH(Si)(Si)", "length_ang": 2.371, "bond_order": 0.87, "charge": -0.06, "angle_from_the_leaving_atom": 112}, {"atoms": "Si2–O13", "group": "O(N)", "length_ang": 1.82, "bond_order": 0.51, "charge": -0.63, "hydrogen_bonds_accepted": 1, "angle_from_the_leaving_atom": 88}], "imaginary_modes_counted_as_real_per_cm": ["3i"]}, {"point": "saddle 2", "what": "Between the two ends of its descents, Si2–Si11 breaks.", "unstable_mode_per_cm": "40i", "that_mode_mostly_changes": ["Si2–Si11"], "free_energy_at_25_C_kJ_per_mol": {"ωB97M-V": -20.8, "PBE0-D3(BJ)": -8.2, "r²SCAN-D4": -11.5, "LC-ωPBE-D3(BJ)": 4.5, "ωB97M-V in C-PCM": -29.0}, "energy_without_thermal_terms_by_ωB97M-V_kJ_per_mol": -94.5, "centre": "Si2", "centre's_charge": 1.48, "centre's_neighbours": [{"atoms": "Si2–Si11", "group": "SiH(Si)(Si), which leaves", "length_ang": 2.959, "bond_order": 0.33, "charge": -0.33}, {"atoms": "Si2–O1", "group": "OH", "length_ang": 1.642, "bond_order": 0.78, "charge": -0.92, "hydrogen_bonds_accepted": 0, "angle_from_the_leaving_atom": 89}, {"atoms": "Si2–F3", "group": "F", "length_ang": 1.677, "bond_order": 0.53, "charge": -0.63, "hydrogen_bonds_accepted": 0, "angle_from_the_leaving_atom": 174}, {"atoms": "Si2–Si4", "group": "SiH(Si)(Si)", "length_ang": 2.334, "bond_order": 0.89, "charge": -0.04, "angle_from_the_leaving_atom": 86}, {"atoms": "Si2–O13", "group": "O(N)", "length_ang": 1.694, "bond_order": 0.63, "charge": -0.63, "hydrogen_bonds_accepted": 1, "angle_from_the_leaving_atom": 77}], "other_imaginary_modes_counted_as_real_per_cm": ["4i"]}, {"point": "intermediate 2", "what": "an intermediate with the bond broken and a new group on the centre", "molecules": "Si₁₀H₁₇NO₂F⁻ + 3 H₂O", "free_energy_at_25_C_kJ_per_mol": {"ωB97M-V": -31.5, "PBE0-D3(BJ)": -17.7, "r²SCAN-D4": -24.2, "LC-ωPBE-D3(BJ)": -1.7, "ωB97M-V in C-PCM": -37.8}, "energy_without_thermal_terms_by_ωB97M-V_kJ_per_mol": -102.9, "centre": "Si2", "centre's_charge": 1.6, "centre's_neighbours": [{"atoms": "Si2–Si11", "group": "SiH(Si)(Si), which leaves", "length_ang": 4.135, "bond_order": 0, "charge": -0.39}, {"atoms": "Si2–O1", "group": "OH", "length_ang": 1.626, "bond_order": 0.79, "charge": -0.9, "hydrogen_bonds_accepted": 1, "angle_from_the_leaving_atom": 45}, {"atoms": "Si2–F3", "group": "F", "length_ang": 1.623, "bond_order": 0.62, "charge": -0.58, "hydrogen_bonds_accepted": 0, "angle_from_the_leaving_atom": 147}, {"atoms": "Si2–Si4", "group": "SiH(Si)(Si)", "length_ang": 2.334, "bond_order": 0.9, "charge": -0.07, "angle_from_the_leaving_atom": 81}, {"atoms": "Si2–O13", "group": "O(N)", "length_ang": 1.674, "bond_order": 0.66, "charge": -0.64, "hydrogen_bonds_accepted": 1, "angle_from_the_leaving_atom": 99}]}, {"point": "saddle 3", "what": "Between the two ends of its descents, H18 moves from O1 to Si11.", "unstable_mode_per_cm": "1104i", "that_mode_mostly_changes": ["O1–H18", "Si11–H18"], "free_energy_at_25_C_kJ_per_mol": {"ωB97M-V": -23.6, "PBE0-D3(BJ)": -15.7, "r²SCAN-D4": -30.1, "LC-ωPBE-D3(BJ)": -1.8, "ωB97M-V in C-PCM": -26.5}, "energy_without_thermal_terms_by_ωB97M-V_kJ_per_mol": -82.9, "centre": "Si2", "centre's_charge": 1.59, "centre's_neighbours": [{"atoms": "Si2–Si11", "group": "SiH(Si)(Si), which leaves", "length_ang": 4.146, "bond_order": 0, "charge": -0.2}, {"atoms": "Si2–O1", "group": "OH", "length_ang": 1.595, "bond_order": 0.91, "charge": -0.98, "hydrogen_bonds_accepted": 1, "angle_from_the_leaving_atom": 40}, {"atoms": "Si2–F3", "group": "F", "length_ang": 1.635, "bond_order": 0.6, "charge": -0.59, "hydrogen_bonds_accepted": 0, "angle_from_the_leaving_atom": 143}, {"atoms": "Si2–Si4", "group": "SiH(Si)(Si)", "length_ang": 2.339, "bond_order": 0.88, "charge": -0.09, "angle_from_the_leaving_atom": 83}, {"atoms": "Si2–O13", "group": "O(N)", "length_ang": 1.684, "bond_order": 0.64, "charge": -0.64, "hydrogen_bonds_accepted": 1, "angle_from_the_leaving_atom": 104}], "other_changing_bonds": [{"atoms": "O1–H18", "length_ang": 1.268, "bond_order": 0.36}, {"atoms": "Si11–H18", "length_ang": 1.829, "bond_order": 0.56}]}, {"point": "the products' complex", "molecules": "Si₁₀H₁₇NO₂F⁻ + 3 H₂O", "free_energy_at_25_C_kJ_per_mol": {"ωB97M-V": -105.4, "PBE0-D3(BJ)": -80.0, "r²SCAN-D4": -95.4, "LC-ωPBE-D3(BJ)": -85.9, "ωB97M-V in C-PCM": -103.4}, "energy_without_thermal_terms_by_ωB97M-V_kJ_per_mol": -175.7, "centre": "Si2", "centre's_charge": 1.55, "centre's_neighbours": [{"atoms": "Si2–Si11", "group": "SiH₂(Si)(Si), which leaves", "length_ang": 5.094, "bond_order": 0, "charge": 0.2}, {"atoms": "Si2–O1", "group": "O", "length_ang": 1.576, "bond_order": 1.03, "charge": -1.06, "hydrogen_bonds_accepted": 2}, {"atoms": "Si2–F3", "group": "F", "length_ang": 1.647, "bond_order": 0.58, "charge": -0.6, "hydrogen_bonds_accepted": 0}, {"atoms": "Si2–Si4", "group": "SiH(Si)(Si)", "length_ang": 2.337, "bond_order": 0.87, "charge": -0.07}, {"atoms": "Si2–O13", "group": "O(N)", "length_ang": 1.679, "bond_order": 0.66, "charge": -0.65, "hydrogen_bonds_accepted": 0}]}], "barrier": {"at_25_C_kJ_per_mol": {"ωB97M-V": 23.1, "PBE0-D3(BJ)": 27.9, "r²SCAN-D4": 21.9, "LC-ωPBE-D3(BJ)": 33.6, "ωB97M-V in C-PCM": 27.9}, "range_over_the_methods_kJ_per_mol": 11.7, "that_range_as_percent_of_ωB97M-V's_barrier": 51, "by_ωB97M-V_it_runs": "from the reactants' complex to saddle 1", "its_parts_by_ωB97M-V_kJ_per_mol": {"energy_in_a_vacuum": 28.8, "the_continuum": 0.0, "zero_point_energy": -9.2, "thermal_enthalpy": -2.6, "minus_T_times_entropy": 6.0}, "the_same_rise_by_the_structures'_B3LYP-D4_kJ_per_mol": 40.9}, "rates": [{"celsius": 25, "barrier_by_ωB97M-V_kJ_per_mol": 23.1, "log10_of_the_rate_per_second_with_1_mol_per_L_of_etchant": {"ωB97M-V": 8.8, "PBE0-D3(BJ)": 7.9, "r²SCAN-D4": 8.9, "LC-ωPBE-D3(BJ)": 6.9, "ωB97M-V in C-PCM": 7.9}, "log10_of_the_dilute_rate_constant_from_the_separate_reactants_by_ωB97M-V_L_per_mol_s": "so high that the reactants' meeting would limit it"}, {"celsius": 80, "barrier_by_ωB97M-V_kJ_per_mol": 23.8, "log10_of_the_rate_per_second_with_1_mol_per_L_of_etchant": {"ωB97M-V": 9.4, "PBE0-D3(BJ)": 8.6, "r²SCAN-D4": 9.5, "LC-ωPBE-D3(BJ)": 7.9, "ωB97M-V in C-PCM": 8.6}}], "net_reaction": {"about": "That bond's reaction with the neutral reagent, between separate molecules in the continuum with no explicit water, each at 1 mol/L but for water, which is pure. Against eight measured equilibria, ωB97M-V's net reactions are 28 kJ/mol (109%) too favourable for the four in which HF replaces a borate's OH, and 6 (47%) off on average for the rest.", "smiles": "NO + O[Si]1(F)[SiH]2[SiH2][SiH]3[SiH2][SiH]([SiH2]2)[SiH2][SiH]1[SiH2]3 >> NO[Si](O)(F)[SiH]1[SiH2][SiH]2[SiH2][SiH2][SiH2][SiH]([SiH2]2)[SiH2]1", "free_energy_at_25_C_kJ_per_mol": {"ωB97M-V": -69.2, "PBE0-D3(BJ)": -46.0, "r²SCAN-D4": -63.3, "LC-ωPBE-D3(BJ)": -51.7, "ωB97M-V in C-PCM": -64.3}, "energy_without_thermal_terms_by_ωB97M-V_kJ_per_mol": -108.9}, "other_saddles_or_held_points": {"about": "These are the structures' own B3LYP-D4 energies, with no thermal terms, above the reactants' complex. None is on the paths above.", "list": [{"between": ["an adduct", "a side reaction's product"], "is_a_saddle": true, "energy_kJ_per_mol": 43.5, "changing_bonds_ang": ["Si–O 2.36", "Si–O 2.86"]}, {"between": ["the reactants' complex", "an adduct"], "is_a_saddle": true, "energy_kJ_per_mol": 44.5, "changing_bonds_ang": ["Si–O 2.40"]}, {"between": ["intermediate 1", "an adduct"], "is_a_saddle": true, "energy_kJ_per_mol": 46.3, "changing_bonds_ang": ["O–H 1.28", "N–H 1.22"]}, {"between": ["the products' complex", "an intermediate with the bond broken and a new group on the centre"], "is_a_saddle": true, "energy_kJ_per_mol": 48.6, "changing_bonds_ang": ["Si–H 1.86", "N–H 1.34"]}]}, "starts_in_the_search": 10077, "series": ["A bond on an edge of a ten-atom cage cut from silicon and capped with H, as on a (100) face, in which what changes is the centre's groups", "Si(OH)F–Si on an edge of a ten-atom cage cut from silicon and capped with H, as on a (100) face with each etchant"], "structures_ang": {"the separate cluster": ["O 1.305 3.374 -0.833", "Si 0.378 2.084 -1.282", "F -0.307 2.451 -2.728", "Si 1.627 0.115 -1.586", "Si 2.592 -0.420 0.487", "Si 0.909 -0.690 2.102", "Si -0.546 -2.404 1.425", "Si -1.532 -1.852 -0.633", "Si 0.149 -1.584 -2.251", "Si -2.754 0.138 -0.391", "Si -1.330 1.868 0.309", "Si -0.308 1.303 2.346", "H 2.168 3.522 -1.252", "H 2.679 0.344 -2.618", "H 3.526 0.664 0.897", "H 3.372 -1.682 0.364", "H 1.534 -1.048 3.409", "H 0.208 -3.681 1.294", "H -1.606 -2.597 2.453", "H -2.453 -2.946 -1.059", "H -0.456 -1.234 -3.565", "H 0.896 -2.862 -2.410", "H -3.392 0.508 -1.685", "H -3.831 -0.058 0.618", "H -2.070 3.157 0.424", "H -1.351 1.124 3.393", "H 0.595 2.406 2.774"], "the reactants' complex": ["O -1.592 0.269 1.144", "Si -0.982 0.786 -0.234", "F -1.985 1.927 -0.896", "Si -0.825 -0.909 -1.876", "Si -0.117 0.013 -3.914", "Si 1.964 1.066 -3.644", "Si 3.536 -0.520 -2.922", "Si 2.848 -1.443 -0.877", "Si 0.765 -2.485 -1.175", "Si 2.678 0.272 0.718", "Si 1.107 1.869 0.018", "Si 1.808 2.766 -2.034", "O -0.440 0.899 3.424", "N -1.234 0.396 4.498", "O -4.037 1.077 2.045", "O -3.532 -1.100 3.866", "O -2.492 -2.202 1.483", "H -0.914 0.633 2.579", "H -2.144 -1.584 -2.063", "H 0.004 -1.045 -4.957", "H -1.118 1.006 -4.398", "H 2.403 1.648 -4.946", "H 4.869 0.126 -2.764", "H 3.673 -1.598 -3.942", "H 3.851 -2.450 -0.422", "H 0.905 -3.567 -2.190", "H 0.336 -3.120 0.102", "H 4.016 0.904 0.896", "H 2.275 -0.304 2.031", "H 1.018 2.957 1.037", "H 0.840 3.803 -2.492", "H 3.136 3.426 -1.891", "H -1.497 1.211 5.062", "H -0.595 -0.150 5.085", "H -3.157 0.865 1.644", "H -4.104 0.398 2.747", "H -2.711 -0.585 4.100", "H -3.261 -1.610 3.072", "H -2.143 -1.283 1.294", "H -3.151 -2.365 0.791"], "saddle 1": ["O -1.571 2.355 0.071", "Si -0.823 0.886 0.262", "F -1.920 0.344 1.500", "Si 1.083 0.797 1.656", "Si 2.993 0.353 0.373", "Si 2.705 -1.652 -0.814", "Si 2.428 -3.374 0.759", "Si 0.508 -2.970 2.050", "Si 0.833 -0.949 3.202", "Si -1.343 -2.884 0.606", "Si -1.099 -1.134 -0.940", "Si 0.811 -1.654 -2.202", "O 0.331 1.453 -1.289", "N 0.340 2.865 -1.288", "O -2.678 3.565 2.164", "O -3.383 2.357 -1.915", "O -1.300 1.382 -3.568", "H -0.678 2.969 -0.606", "H 1.300 2.070 2.414", "H 3.297 1.477 -0.556", "H 4.199 0.182 1.239", "H 3.926 -1.940 -1.627", "H 2.304 -4.685 0.060", "H 3.624 -3.458 1.645", "H 0.335 -4.088 3.025", "H 2.037 -1.104 4.070", "H -0.322 -0.696 4.111", "H -1.431 -4.204 -0.087", "H -2.594 -2.735 1.402", "H -2.297 -1.137 -1.833", "H 0.693 -3.028 -2.777", "H 1.013 -0.731 -3.351", "H 1.212 3.218 -0.873", "H -2.769 2.350 -1.129", "H -2.263 3.083 1.392", "H -2.972 2.862 2.761", "H 0.274 3.213 -2.251", "H -4.044 1.676 -1.723", "H -2.099 1.711 -3.102", "H -0.659 1.254 -2.833"], "intermediate 1": ["O 2.861 0.939 -0.889", "Si 1.183 0.727 -0.672", "F 0.914 1.707 -2.128", "Si -0.072 2.267 0.622", "Si -1.685 3.252 -0.766", "Si -3.024 1.597 -1.760", "Si -4.149 0.472 -0.034", "Si -2.584 -0.555 1.382", "Si -1.222 1.115 2.314", "Si -1.362 -2.102 0.104", "Si -0.179 -0.983 -1.586", "Si -1.786 0.011 -2.975", "O 1.545 -0.396 0.713", "N 2.392 0.068 1.769", "O 4.425 -1.359 -1.230", "O 2.595 -2.863 0.302", "O 3.102 -2.270 3.093", "H 3.069 1.573 -1.591", "H 0.736 3.358 1.252", "H -2.591 4.148 0.011", "H -1.046 4.094 -1.816", "H -4.032 2.241 -2.655", "H -5.068 -0.555 -0.602", "H -4.985 1.434 0.741", "H -3.311 -1.271 2.474", "H -2.092 2.034 3.104", "H -0.268 0.496 3.279", "H -2.341 -3.067 -0.479", "H -0.460 -2.888 0.989", "H 0.592 -1.990 -2.379", "H -1.163 0.653 -4.166", "H -2.752 -1.004 -3.490", "H 3.168 0.575 1.331", "H 1.859 0.758 2.310", "H 2.114 -2.001 0.424", "H 3.914 -0.526 -1.130", "H 1.962 -3.459 -0.127", "H 3.868 -2.015 -0.760", "H 2.873 -1.375 2.712", "H 3.002 -2.842 2.310"], "saddle 2": ["O -0.601 1.909 2.204", "Si -0.675 2.035 0.568", "F -1.383 3.556 0.565", "Si -2.337 0.975 -0.681", "Si -3.123 -0.965 0.391", "Si -1.938 -2.944 -0.054", "Si -1.576 -3.163 -2.362", "Si -0.360 -1.318 -3.152", "Si -1.780 0.528 -2.919", "Si 1.527 -0.915 -1.824", "Si 0.809 -0.518 0.379", "Si 0.138 -2.685 0.997", "O 0.821 2.497 -0.080", "N 0.754 3.193 -1.341", "O 3.157 2.581 1.311", "O 0.504 0.047 3.820", "O 3.010 1.121 3.642", "H -0.213 1.122 2.659", "H -3.530 1.885 -0.771", "H -3.129 -0.731 1.865", "H -4.551 -1.136 -0.013", "H -2.745 -4.106 0.431", "H -0.826 -4.427 -2.620", "H -2.869 -3.273 -3.100", "H -0.051 -1.516 -4.601", "H -3.065 0.259 -3.629", "H -1.190 1.741 -3.552", "H 2.178 0.305 -2.404", "H 2.511 -2.021 -2.062", "H 2.158 -0.411 1.061", "H -0.107 -2.769 2.474", "H 1.003 -3.868 0.683", "H 1.395 2.671 -1.945", "H 1.206 4.094 -1.162", "H 2.318 2.524 0.791", "H 3.829 2.180 0.740", "H 1.445 0.352 3.766", "H 0.516 -0.885 3.556", "H 3.065 1.624 2.790", "H 3.705 0.449 3.579"], "intermediate 2": ["O -0.637 2.347 0.655", "Si -1.767 1.777 -0.366", "F -3.039 2.768 -0.184", "Si -2.465 -0.432 -0.083", "Si -1.291 -1.844 -1.557", "Si 0.524 -2.980 -0.608", "Si -0.266 -4.025 1.336", "Si -0.669 -2.366 2.941", "Si -2.443 -1.013 2.203", "Si 1.293 -1.111 3.245", "Si 1.662 0.219 1.340", "Si 2.286 -1.499 -0.142", "O -1.174 2.075 -1.903", "N -2.117 1.684 -2.935", "O 0.898 4.678 0.102", "O 1.465 1.544 -2.614", "O 2.984 3.347 -1.216", "H 0.112 1.687 0.901", "H -3.894 -0.436 -0.517", "H -2.280 -2.842 -2.060", "H -0.850 -1.042 -2.732", "H 0.936 -4.023 -1.598", "H 0.753 -4.983 1.856", "H -1.498 -4.813 1.041", "H -1.136 -3.011 4.207", "H -3.725 -1.733 2.457", "H -2.498 0.249 2.996", "H 1.060 -0.275 4.466", "H 2.349 -2.094 3.657", "H 3.056 0.728 1.666", "H 3.453 -2.357 0.245", "H 2.671 -0.949 -1.486", "H -2.278 2.547 -3.463", "H -1.575 1.069 -3.549", "H 0.317 3.923 0.322", "H 1.657 4.259 -0.364", "H 1.674 0.647 -2.307", "H 0.537 1.702 -2.332", "H 3.444 3.892 -1.872", "H 2.472 2.686 -1.747"], "saddle 3": ["O -0.318 1.029 2.230", "Si -1.060 2.011 1.215", "F -2.141 2.922 2.036", "Si -2.200 1.051 -0.588", "Si -3.350 -0.903 0.054", "Si -2.293 -2.956 -0.379", "Si -1.380 -2.906 -2.538", "Si 0.306 -1.278 -2.602", "Si -0.745 0.810 -2.422", "Si 1.887 -1.668 -0.910", "Si 0.931 -1.625 1.242", "Si -0.584 -3.424 1.160", "O 0.087 3.111 0.657", "N -0.456 4.080 -0.274", "O 2.593 2.285 -0.156", "O 1.860 1.736 3.778", "O 3.873 1.048 1.924", "H 0.177 -0.053 1.792", "H -3.247 2.034 -0.999", "H -3.683 -0.798 1.504", "H -4.647 -0.899 -0.684", "H -3.360 -4.002 -0.324", "H -0.815 -4.245 -2.872", "H -2.430 -2.603 -3.553", "H 0.968 -1.312 -3.943", "H -1.550 1.024 -3.660", "H 0.270 1.901 -2.372", "H 2.947 -0.625 -1.064", "H 2.550 -2.964 -1.257", "H 2.057 -2.149 2.108", "H -1.234 -3.647 2.488", "H -0.001 -4.745 0.769", "H 0.151 4.007 -1.096", "H -0.243 4.985 0.155", "H 1.695 2.547 0.149", "H 2.438 1.695 -0.910", "H 2.596 1.477 3.180", "H 1.051 1.523 3.258", "H 3.427 1.436 1.130", "H 3.871 0.091 1.771"], "the products' complex": ["O -1.813 -1.853 1.502", "Si -1.228 -1.566 0.068", "F -2.189 -2.270 -1.069", "Si 0.953 -2.300 -0.340", "Si 2.412 -1.478 1.299", "Si 2.787 0.824 1.069", "Si 3.734 1.187 -1.048", "Si 2.200 0.569 -2.713", "Si 1.674 -1.707 -2.491", "Si 0.331 1.998 -2.627", "Si 0.273 3.250 -0.640", "Si 0.842 2.128 1.342", "O -1.175 0.047 -0.396", "N -2.399 0.791 -0.259", "O -4.958 -0.458 0.035", "O -4.327 -2.518 1.851", "O -0.908 -0.979 3.836", "H -1.051 3.920 -0.493", "H 0.942 -3.791 -0.247", "H 1.866 -1.775 2.654", "H 3.726 -2.173 1.188", "H 3.771 1.241 2.112", "H 4.981 0.382 -1.181", "H 4.100 2.622 -1.209", "H 2.846 0.747 -4.048", "H 2.901 -2.485 -2.829", "H 0.628 -2.076 -3.485", "H 0.486 2.982 -3.739", "H -0.940 1.271 -2.874", "H 1.291 4.328 -0.805", "H 1.161 3.179 2.353", "H -0.286 1.333 1.885", "H -2.445 1.365 -1.105", "H -2.239 1.437 0.521", "H -4.059 -0.059 -0.065", "H -4.826 -1.182 0.686", "H -3.352 -2.286 1.752", "H -4.552 -2.290 2.765", "H 0.057 -1.055 3.808", "H -1.212 -1.300 2.938"]}, "run_times": ["search by a learned potential (OrbMol-v2) plus a model of solvation (40 atoms): 1,132 s on 32 vCPUs (AMD EPYC).", "convergence of saddles, with the descents to their ends, by B3LYP-D4 in C-PCM water, in PySCF, 7 runs (40 atoms): 987 to 3,853 s each on 32 vCPUs (AMD EPYC, Intel Xeon).", "relaxation of the lowest candidates by B3LYP-D4 in C-PCM water, in PySCF, 5 runs (40 atoms): 122 to 2,294 s each on 32 vCPUs (AMD EPYC, Intel Xeon).", "vibrations by B3LYP-D4 in C-PCM water, in PySCF, 24 runs (27 to 40 atoms): 686 to 2,376 s each on 32 vCPUs (AMD EPYC, Intel Xeon).", "def2-TZVPD single points in PySCF, in four functionals in SMD water, and in ωB97M-V also in C-PCM and a vacuum, 9 runs (40 atoms): 940 to 1,729 s each on 16 vCPUs (AMD EPYC, Intel Xeon).", "search by a learned potential (OrbMol-v2) plus a model of solvation, 3 runs (13 to 32 atoms): 46 to 763 s each on 16 vCPUs (AMD EPYC, Intel Xeon).", "relaxation of the lowest candidates by B3LYP-D4 in C-PCM water, in PySCF, 2 runs (27 to 32 atoms): 264 to 996 s each on 16 vCPUs (AMD EPYC).", "relaxation of the lowest candidates by B3LYP-D4 in C-PCM water, in PySCF, 2 runs (5 to 13 atoms): 22 to 147 s each on 4 vCPUs (AMD EPYC).", "vibrations by B3LYP-D4 in C-PCM water, in PySCF, 2 runs (5 to 13 atoms): 15 to 181 s each on 4 vCPUs (AMD EPYC).", "search by a learned potential (OrbMol-v2) plus a model of solvation (5 atoms): 72 s on 4 vCPUs (AMD EPYC).", "def2-TZVPD single points in PySCF, in four functionals in SMD water, and in ωB97M-V also in C-PCM and a vacuum, 2 runs (27 to 32 atoms): 542 to 1,527 s each on 8 vCPUs (AMD EPYC, Intel Xeon).", "def2-TZVPD single points in PySCF, in four functionals in SMD water, and in ωB97M-V also in C-PCM and a vacuum, 2 runs (5 to 13 atoms): 28 to 122 s each on 4 vCPUs (AMD EPYC)."]}